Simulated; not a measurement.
{"formula": "HgBeTe2", "space_group": "I-42d", "property": "point defect", "of": {"defect": "N on Te's site"}, "method": {"name": "r²SCAN+rVV10 supercell at one k-point, searched from several starting structures in PBEsol, corrected for its size, and set against HSE06's band edges", "program": "VASP 6.6.1, with our DFT code for the band edges and the permittivity, and pydefect 0.10.1 for the correction", "known_error": "Twenty-four acceptors' levels were 0.26 eV from measured ones on average, and mostly too deep; formation energies were 0.5 eV off for Schottky and Frenkel pairs, nearly all in halides, and a like calculation of neutral oxygen vacancies was 0.8 eV off."}, "notes": ["Charges from +1 to −1 were calculated, in a supercell of 48 atoms whose images lie 11.3 Å apart. There, at one mean-value k-point, away from Γ, VASP relaxed ten defect structures with PBEsol, and then, with r²SCAN+rVV10, the best at each charge that the defect held. A relaxation stops, often at its first step in the second functional, once it is predicted to gain under 4 meV more in the first or 8 meV in the second, and that gain is counted. One that runs out of steps may have up to 50 meV left. The size correction (after Kumagai and Oba) uses a static permittivity of 14.5 to 15.0 by axis.", "N₂ is taken as no richer than at 1000 K and 1 bar, and all else is at 0 K.", "Only the nearest neighbours are listed, so longer bonds may be left out.", "The remaining notes are on the crystal's structure and ground state.", "The gap in r²SCAN+rVV10 is typically 20 to 30% too narrow, by our tests.", "With spin–orbit coupling a gap in r²SCAN+rVV10 is usually too narrow, so it needn't be nearer the real one than the gap without."], "values": {"host_band_gap_eV": 1.91, "stable_charges": [0, -1], "transition_levels": [{"charges": "0/-1", "above_valence_band_eV": 0.02, "below_conduction_band_eV": 1.88, "kind": "shallow acceptor"}], "formation_energy_with_fermi_level_at_valence_band_top_eV": {"+1": 4.1, "0": 3.77, "-1": 3.8}, "formation_energy_with_fermi_level_in_mid_gap_eV": 2.84, "growth_for_these_energies": {"favours_the_defect": "most", "chemical_potentials_from_elements_at_0_K_eV": {"N": -1.77, "Te": 0.0}, "in_equilibrium_with": ["the phases into which the crystal would decompose, in its place", "elemental Te", "solid BeTe from the Materials Project", "solid Be₃N₂ from the Materials Project"]}}, "structure": {"cell": {"a": 6.127, "c": 11.804}, "sites": [["Hg", "4a", 0, 0, 0], ["Be", "4b", 0, 0, 0.5], ["Te", "8d", 0.3021, 0.25, 0.125]], "relaxed_in": "r²SCAN+rVV10", "starting_structure": "a calculated one from the Alexandria database"}, "ground_state": {"method": "r²SCAN+rVV10", "program": "our DFT code", "energy_above_hull_meV_per_atom": 13, "magnetic_order": "none"}, "notes_on_the_results": {"notes": ["Aligned by the mean electrostatic potential, HSE06's valence-band top lies 0.24 eV below r²SCAN+rVV10's, and its conduction-band bottom 0.22 eV above r²SCAN+rVV10's, whose gap is 1.44 eV with the supercell's settings. These values leave out spin–orbit coupling, which narrows the ground state's gap by 0.27 eV. Unless it is said below, a deep level stays put while those edges move, so its depth changes by that edge's shift.", "The level (0/−1) is shallow: no deeper state of its hole was found by a search that began in PBEsol, and a hydrogen-like model with a calculated band mass of 0.37 free-electron masses binds it by roughly 0.023 eV. No positive state was found to be stable in the gap (though the crossing (+1/−1) lies only 0.15 eV inside the valence band).", "At a charge of −1, it has 2 Be at 1.63 Å and 2 Hg at 2.32 Å, where Te had 2 Be at 2.45 Å and 2 Hg at 2.82 Å, and 2 Be atoms have moved 0.7 to 0.8 Å towards the defect's site.", "At a charge of +1 it or the atoms near it can rearrange, but the best such structure that was found misses being stable by 0.33 eV where it comes nearest: it has 2 Be at 1.62 Å and 1 Hg at 2.74 Å, where Te had 2 Be at 2.45 Å and 2 Hg at 2.82 Å (of which 1 Hg is now 4.55 Å away), and lies 1.2 Å off the site, and one Be atom has moved 1.3 Å off its site.", "These energies put the crystal 13 meV per atom above its competing phases of other formulas, which is within the functional's error, so it is taken as level with them, which narrows the chemical potentials' range or fixes them."]}, "run_times": {"this_property": ["Our DFT code, r²SCAN single point, 2 runs (8 atoms): 9 s (75 k-points) and 15 s (200 k-points) on 4 vCPUs (AMD EPYC).", "Our DFT code, r²SCAN single point with band energies, 3 runs (8 atoms): from 8 s (5×5×5 k-mesh, bands at 4 k-points) to 14 s (75 k-points, bands at 19 k-points) on 4 vCPUs (AMD EPYC), summing to 36 s.", "Our DFT code, HSE06 single point with band energies (8 atoms, 75 k-points, bands at 3 k-points): 49 s on 16 vCPUs (AMD EPYC).", "Our DFT code, r²SCAN DFPT Γ-point phonons, permittivity and Born charges with their ground state (8 atoms, 5×5×5 k-mesh, 7×7×7 k-mesh for the density and further k-points of its own for the field's response): 84 s on 16 vCPUs (AMD EPYC).", "pydefect, finite-size charge corrections, 9 runs: 2 to 3 s each on 4 vCPUs, summing to 20 s.", "Its runs, timed or not, include those on the perfect crystal, and any on an element, but not those behind its hull of competing phases."]}}